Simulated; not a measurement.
{"formula": "Zr7Ir3", "space_group": "P6_3mc", "property": "orbital make-up of the electronic states", "method": {"name": "r²SCAN, with Löwdin's projections of the states", "program": "our DFT code", "known_error": "In our tests on 61 crystals, our DFT code and VASP agreed within 0.05 eV on a centre and 1 point on a share nine times in ten, but another choice of orbitals often changes a share by 10 to 60% of itself, and typically moves a centre by 0.1 eV, or by 0.3 for an early metal's d and 0.7 for a metal's p."}, "notes": ["Our DFT code projects the states on free atoms' orbitals, made orthogonal by Löwdin's method, and our own script averages over energy, so counts and shares are approximate.", "A shell's centre is the mean energy of the middle 80% of its filled states, over all its element's atoms, and its marks are the means around their 10% and 90% points. Its count includes its share of the bonds, so a formally empty shell has one too.", "Energies are from the Fermi level, and states are counted down to −12 eV, or −17 for Zr 4d. A shell may have gaps between its marks, so its centre is a mean and needn't be a level. Weight in a distant band can pull a mark far out, and the centre too.", "Densities of states are of both spins, and are converged to about 5%, except beside narrow peaks and in dips. Those at the Fermi level are averaged over about 0.1 eV, so beside a steep edge they take in its tail.", "The rest of the states lies in shells that aren't named, such as most elements' outer s, or in no orbital, as between the atoms. Most metals' empty p shells aren't projected on, so their neighbours' counts and shares take in part of that weight.", "These states are calculated without spin–orbit coupling, which would split Ir 5d."], "values": {"filled_shells": {"Zr 4d": {"electrons_per_atom": 3.0, "centre_eV": -2.0, "lower_mark_eV": -4.3, "upper_mark_eV": -0.3}, "Ir 5d": {"electrons_per_atom": 7.9, "centre_eV": -3.38, "lower_mark_eV": -4.2, "upper_mark_eV": -2.1}}, "states_at_the_fermi_level_per_eV_per_atom": 0.85, "mean_states_per_eV_per_atom_in_ranges_from_the_fermi_level": {"−1.5 to 0 eV": 0.88, "−0.3 to 0 eV": 1.08, "0 to 0.3 eV": 0.77, "0 to 1.5 eV": 0.93}, "shares_at_the_fermi_level_percent": {"Zr 4d": 74, "Ir 5d": 9, "the rest": 18}, "states_at_the_fermi_level_per_eV_per_atom_of_its_element": {"Zr 4d": 0.89, "Ir 5d": 0.24}}, "structure": {"cell": {"a": 9.231, "c": 5.743}, "sites": [["Zr", "2b", "1/3", "2/3", 0], ["Zr", "6c", 0.1322, 0.8678, 0.195], ["Zr", "6c", 0.4633, 0.5367, 0.4885], ["Ir", "6c", 0.1891, 0.8109, 0.745]], "relaxed_in": "r²SCAN", "starting_structure": "a calculated one from the Alexandria database"}, "ground_state": {"method": "r²SCAN", "program": "our DFT code", "energy_above_hull_meV_per_atom": 28, "magnetic_order": "none"}, "notes_on_the_results": {"notes": ["Within 1.5 eV of the Fermi level the density of states, per eV and atom and averaged over about 0.1 eV, is highest (1.27) at −0.50 eV. Within 1.5 eV of the Fermi level it is lowest (0.33) at −1.20 eV."]}, "run_times": {"this_property": ["Our DFT code, r²SCAN single point with density of states (20 atoms, 150 k-points, 972-point k-mesh for the density of states): 2.5 min on 16 vCPUs (Intel Xeon)."]}}